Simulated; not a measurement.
{"formula": "Ba2PdZn7", "space_group": "P-4m2", "property": "relaxed structure and formation energy", "method": {"name": "r²SCAN", "program": "dft", "known_error": "On alloys and other crystals with few anions or none in our tests, it missed measured formation enthalpies by 0.05 eV per atom and volumes by 1.5% on average. Its competing phases and elements may have used any of our builds. Put on one zero, their energies agreed within 0.13 meV per atom in nine of ten, but about one magnetic run in fifty ended in another state."}, "notes": ["The hull is built from a list of measured and predicted phases of these elements, in the same method. Most of those were relaxed by a learned potential and then loosely by DFT, which in a few left the potential's cell as it was.", "In our tests the cohesive energies of 22 transition metals missed by 0.4 eV per atom on average, and a compound carries its elements' errors in proportion.", "The states at the Fermi level are averaged over about 0.1 eV.", "A label such as Zn1 counts that element's sites, in the structure's order.", "The formation energy is relative to bcc Ba, fcc Pd (ferromagnetic in r²SCAN, unlike the real metal; the moments lower that metal by about 10 meV per Pd atom) and hcp Zn.", "Our list of phases has no other structure of this formula, so none was compared."], "structure": {"cell": {"a": 4.488, "c": 10.757}, "sites": [["Ba", "2g", 0, 0.5, 0.2459], ["Pd", "1a", 0, 0, 0], ["Zn", "1b", 0.5, 0.5, 0], ["Zn", "1c", 0.5, 0.5, 0.5], ["Zn", "1d", 0, 0, 0.5], ["Zn", "2g", 0, 0.5, 0.6201], ["Zn", "2g", 0, 0.5, 0.8812]], "relaxed_in": "r²SCAN", "before_relaxation": {"source": "a calculated one from the Alexandria database", "space_group": "P-4m2", "cell": {"a": 4.513, "c": 11.014}, "sites": [["Ba", "2g", 0, 0.5, 0.2466], ["Pd", "1a", 0, 0, 0], ["Zn", "1b", 0.5, 0.5, 0], ["Zn", "1c", 0.5, 0.5, 0.5], ["Zn", "1d", 0, 0, 0.5], ["Zn", "2g", 0, 0.5, 0.6247], ["Zn", "2g", 0, 0.5, 0.8782]]}}, "values": {"formation_energy_eV_per_atom": -0.27, "energy_above_hull_meV_per_atom": 74, "cohesive_energy_eV_per_atom": 2.12, "band_gap_eV": 0.0, "states_at_fermi_level_per_eV_per_atom": 0.59, "unenhanced_sommerfeld_coefficient_mJ_per_K2_per_mol_of_atoms": 1.39, "density_g_per_cm3": 6.43, "volume_Å3_per_atom": 21.67, "magnetic_order": "none", "dimensions_of_bonding": 3, "is_polar": false, "nearest_neighbours_Å": {"Pd–Zn": 2.58, "Zn–Zn": 2.58, "Ba–Zn": 3.46}, "neighbours": {"Ba": "14 Zn at 3.46 to 3.54 Å and 2 Pd at 3.47 Å", "Pd": "8 Zn (4 at 2.58 and 4 at 3.17 Å) and 4 Ba at 3.47 Å", "Zn1": "4 Zn at 2.58 Å, 4 Pd at 3.17 Å and 4 Ba at 3.47 Å", "Zn2 and Zn3": "8 Zn (4 at 2.59 and 4 at 3.17 Å) and 4 Ba at 3.54 Å", "Zn4": "5 Zn (4 at 2.59 and 1 at 2.81 Å) and 4 Ba at 3.49 Å", "Zn5": "2 Pd at 2.58 Å, 3 Zn (2 at 2.58 and 1 at 2.81 Å) and 4 Ba at 3.46 Å"}, "lowest_mixture_of_other_formulas": [{"formula": "BaZn5", "space_group": "Cmcm", "share_of_atoms": 0.6, "formation_energy_eV_per_atom": -0.26, "structure_is_from": "the Materials Project"}, {"formula": "BaPdZn2", "space_group": "Cmcm", "share_of_atoms": 0.4, "formation_energy_eV_per_atom": -0.471, "structure_is_from": "OQMD"}], "energy_above_that_mixture_meV_per_atom": 74}, "notes_on_the_results": {"notes": ["DFT reaches this structure both by itself and after a learned potential has taken the relaxation's first steps. No distortion of lower symmetry was looked for, except any that an order of spins or orbitals brings, so the crystal may be unstable against one.", "No lower state came from starting with parallel spins. The first, coarse run had moments, which died in the relaxation."]}, "run_times": {"relaxation_and_ground_state": ["The learned potential PET-MAD, first guess at the structure, which DFT may not use (10 atoms): 17 s on 4 vCPUs (AMD EPYC).", "r²SCAN single point, 6 runs (10 atoms): from 15 s (144 k-points, light settings) to 36 s (36 k-points, spin-polarised) on 4 vCPUs (AMD EPYC), summing to 2.8 min.", "r²SCAN relaxation, 2 runs (10 atoms, 192 k-points, spin-polarised): 32 s (8 steps) and 34 s (7 steps) on 16 vCPUs (AMD EPYC).", "r²SCAN relaxation (10 atoms, 72 k-points, 4 steps): 24 s on 4 vCPUs (AMD EPYC).", "r²SCAN single point with band energies (10 atoms, 196 k-points, bands at 121 k-points): 15 s on 16 vCPUs (AMD EPYC).", "Together these used 36 vCPU-minutes."]}}